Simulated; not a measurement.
{"formula": "LaAgIn6", "space_group": "P4/mmm", "property": "relaxed structure and formation energy", "method": {"name": "r²SCAN", "program": "dft", "known_error": "On alloys and other crystals with few anions or none in our tests, it missed measured formation enthalpies by 0.05 eV per atom and volumes by 1.5% on average. Its competing phases and elements may have used any of our builds. Put on one zero, their energies agreed within 0.13 meV per atom in nine of ten, but about one magnetic run in fifty ended in another state."}, "notes": ["A learned potential took the relaxation's first steps, and DFT finished it. No distortion of lower symmetry was looked for, except any that an order of spins or orbitals brings, so the crystal may be unstable against one.", "The hull is built from a list of measured and predicted phases of these elements, in the same method. Most of those were relaxed by a learned potential and then loosely by DFT, which in a few left the potential's cell as it was.", "In our tests the cohesive energies of 22 transition metals missed by 0.4 eV per atom on average, and a compound carries its elements' errors in proportion.", "The states at the Fermi level are averaged over about 0.1 eV.", "A label such as In1 counts that element's sites, in the structure's order.", "The formation energy is relative to double hcp La, fcc Ag and tetragonal In.", "Our list of phases has no other structure of this formula, so none was compared."], "values": {"formation_energy_eV_per_atom": -0.284, "energy_above_hull_meV_per_atom": 43, "cohesive_energy_eV_per_atom": 2.93, "band_gap_eV": 0.0, "states_at_fermi_level_per_eV_per_atom": 0.28, "unenhanced_sommerfeld_coefficient_mJ_per_K2_per_mol_of_atoms": 0.65, "density_g_per_cm3": 7.37, "volume_Å3_per_atom": 26.36, "magnetic_order": "none", "dimensions_of_bonding": 3, "is_polar": false, "nearest_neighbours_Å": {"In–In": 2.69, "Ag–In": 2.88, "La–In": 3.75}, "neighbours": {"La": "16 In (8 at 3.75 and 8 at 3.76 Å)", "Ag": "8 In at 2.88 Å [cube]", "In1": "5 In (1 at 2.69 and 4 at 2.88 Å) and 4 La at 3.75 Å", "In2": "7 In (2 at 2.88, 1 at 2.97 and 4 at 3.50 Å), 2 Ag at 2.88 Å and 2 La at 3.76 Å"}, "lowest_mixture_of_other_formulas": [{"formula": "AgIn2", "space_group": "Fm-3m", "share_of_atoms": 0.375, "formation_energy_eV_per_atom": -0.066, "structure_is_by_analogy": true}, {"formula": "LaIn3", "space_group": "P6_3/mmc", "share_of_atoms": 0.333, "formation_energy_eV_per_atom": -0.598, "structure_is_by_analogy": true}, {"formula": "LaIn6", "space_group": "P4/nbm", "share_of_atoms": 0.292, "formation_energy_eV_per_atom": -0.353, "structure_is_by_analogy": true}], "energy_above_that_mixture_meV_per_atom": 43}, "structure": {"cell": {"a": 4.947, "c": 8.615}, "sites": [["La", "1a", 0, 0, 0], ["Ag", "1b", 0, 0, 0.5], ["In", "2h", 0.5, 0.5, 0.1558], ["In", "4i", 0, 0.5, 0.3279]], "relaxed_in": "r²SCAN", "before_relaxation": {"source": "a guess, made by putting other elements into a known structure and scaling its cell", "space_group": "P4/mmm", "cell": {"a": 4.918, "c": 9}, "sites": [["La", "1a", 0, 0, 0], ["Ag", "1b", 0, 0, 0.5], ["In", "2h", 0.5, 0.5, 0.1535], ["In", "4i", 0, 0.5, 0.3268]]}}, "notes_on_the_results": {"notes": ["The AgIn₂ in the mixture lies 19 meV per atom below a measured form, which is in space group I4/mcm (COD 1509415).", "No lower state came from starting with parallel or opposed spins.", "Its electrons could fill whole bands, but these overlap the next by at least 1.27 eV."]}, "run_times": {"relaxation_and_ground_state": ["The learned potential PET-MAD, first guess at the structure, which DFT may not use (8 atoms): 16 s on 4 vCPUs (AMD EPYC).", "r²SCAN single point, 9 runs: from 8 s (8 atoms, 150 k-points, light settings) to 23 s (16 atoms, 72 k-points, spin-polarised, light settings) on 4 vCPUs (AMD EPYC), summing to 2.2 min.", "r²SCAN single point (16 atoms, 72 k-points, spin-polarised, light settings): 12 s on 16 vCPUs (AMD EPYC).", "r²SCAN relaxation (8 atoms, 192 k-points, 7 steps): 20 s on 4 vCPUs (AMD EPYC).", "r²SCAN relaxation (8 atoms, 392 k-points, 4 steps): 11 s on 16 vCPUs (AMD EPYC).", "r²SCAN single point with band energies (8 atoms, 192 k-points, bands at 123 k-points): 7 s on 16 vCPUs (AMD EPYC).", "Together these used 19 vCPU-minutes."]}}